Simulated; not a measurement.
{"formula": "C16H15Br3S2", "space_group": "P-1", "property": "Bader charges", "method": {"name": "r²SCAN+rVV10, with Bader's analysis of the density", "program": "our DFT code", "known_error": "In our tests on over 100 crystals, our DFT code's and VASP's mean charges of an element differed by 0.01 e in the median, and by about 0.3 e at most, in perchlorates, where our DFT code's match a calculation with all the electrons."}, "notes": ["Sites are numbered by element in the order of the structure's list, and are given only where an element's atoms differ by 0.05 e or more.", "A Bader charge is not an oxidation state: in a salt it's usually smaller, and in an alloy it also counts how the atoms share the space.", "Our own script averages the atoms' charges, and gives any maximum of the density on a bond between two like atoms of a non-metal or metalloid to those atoms.", "The remaining notes are on the crystal's structure and ground state.", "In a crystal of molecules, the gap in r²SCAN+rVV10 was typically 35 to 45% narrower than by G₀W₀ in our tests."], "structure": {"cell": {"a": 7.705, "b": 10.519, "c": 10.696, "alpha": 91.45, "beta": 105.47, "gamma": 90.57}, "sites": [["C", "2i", 0.026, 0.4785, 0.2591], ["C", "2i", 0.053, 0.7276, 0.8695], ["C", "2i", 0.0615, 0.6869, 0.3458], ["C", "2i", 0.0493, 0.2949, 0.775], ["C", "2i", 0.0502, 0.3468, 0.2492], ["C", "2i", 0.1094, 0.5566, 0.3682], ["C", "2i", 0.1678, 0.2892, 0.3533], ["C", "2i", 0.2336, 0.7799, 0.8564], ["C", "2i", 0.2164, 0.1518, 0.3482], ["C", "2i", 0.2252, 0.4974, 0.4755], ["C", "2i", 0.2512, 0.3656, 0.4629], ["C", "2i", 0.3372, 0.853, 0.9782], ["C", "2i", 0.3262, 0.5494, 0.5981], ["C", "2i", 0.3732, 0.1333, 0.2865], ["C", "2i", 0.4247, 0.4594, 0.6732], ["C", "2i", 0.4385, -0.0028, 0.2946], ["H", "2i", 0.027, 0.1935, 0.1093], ["H", "2i", 0.0785, 0.6675, 0.9545], ["H", "2i", 0.1007, 0.0935, 0.295], ["H", "2i", 0.209, 0.8406, 0.7718], ["H", "2i", 0.2567, 0.9297, 1.0038], ["H", "2i", 0.2545, 0.1154, 0.4467], ["H", "2i", 0.3146, 0.7008, 0.8366], ["H", "2i", 0.3245, 0.6475, 0.6291], ["H", "2i", 0.3733, 0.7908, 0.0611], ["H", "2i", 0.3315, 0.1627, 0.1853], ["H", "2i", 0.3295, 0.93, 0.2493], ["H", "2i", 0.4617, 0.8948, 0.966], ["H", "2i", 0.4536, 1.0161, 0.7529], ["H", "2i", 0.4898, 0.9706, 0.3957], ["H", "2i", 0.4837, 0.1979, 0.3361], ["S", "2i", 0.104, 0.434, 0.866], ["S", "2i", 0.401, 0.3092, 0.6014], ["Br", "2i", 0.1352, 0.823, 0.4662], ["Br", "2i", 0.1445, 0.1424, 0.8455], ["Br", "2i", 0.4241, 0.5144, 0.1593]], "relaxed_in": "r²SCAN+rVV10", "starting_structure": "a measured one from the Crystallography Open Database"}, "values": {"mean_charges_e": {"C": -0.04, "H": 0.01, "S": 0.29, "Br": -0.02}, "charges_of_unlike_sites_e": {"C1": -0.2, "C2": 0.02, "C3": -0.01, "C4": -0.25, "C5": 0.03, "C6": 0.06, "C7": 0.03, "C8": 0.03, "C9": 0.03, "C10": 0.04, "C11": -0.21, "C12": -0.02, "C13": 0.06, "C14": 0.04, "C15": -0.3, "C16": -0.01, "H1": 0.01, "H2": 0.01, "H3": 0.02, "H4": -0.01, "H5": -0.01, "H6": 0.0, "H7": 0.01, "H8": 0.09, "H9": 0.02, "H10": 0.0, "H11": 0.01, "H12": 0.01, "H13": 0.01, "H14": -0.01, "H15": 0.0}, "mean_basin_volumes_Å3": {"C": 9.4, "H": 6.9, "S": 24.4, "Br": 36.0}}, "ground_state": {"method": "r²SCAN+rVV10", "program": "our DFT code", "energy_above_hull_meV_per_atom": 137, "magnetic_order": "none"}, "notes_on_the_results": {"notes": ["The remaining notes are on the crystal's structure and ground state.", "Its volume ends 6% smaller than in the measured structure from which it began. The calculation leaves out thermal and zero-point expansion."]}, "run_times": {"this_property": ["Our DFT code, r²SCAN+rVV10 single point with Bader charges (72 atoms, 48 k-points): 27 s on 16 vCPUs (AMD EPYC)."]}}